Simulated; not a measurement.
{"material": "amorphous Si₂N₂O", "defect": "Sn in place of Si", "method": "These results are calculated by density functional theory, in the hybrid HSE06 unless a key names another functional. The film is modelled by 6 periodic cells, with no surface, which were chosen from 32 for a low energy, a wide gap and few dangling bonds. First the learned potential PET-MAD-S 1.6 quenched 1 from the melt at about 60 K/ps, with springs to keep hot anions from pairing; learned NEP potentials quenched 5 from the melt at about 4 K/ps and a chosen density, with springs against gas molecules, and the learned PET-MAD-S 1.6 annealed those. r²SCAN then aged each by keeping whichever of over 100 local disturbances lowered it, and r²SCAN+rVV10 relaxed it to zero stress. Plain r²SCAN then relaxed its atoms once more. Each site is a random Si atom of a cell. The film only relaxes about the defect, and isn't melted or annealed with it, so an impurity that was there during growth may be bonded otherwise. Our plane-wave PAW DFT code relaxed each charge at fixed volume and spin, first in r²SCAN (500 eV) from distorted starts and from the neighbouring charges' structures, and then in HSE06 (450 eV) from the best of those, at the k-point (¼, ¼, ¼), with Γ too for the band edges. Spin–orbit coupling and zero-point motion are left out. Charged cells have Kumagai and Oba's correction, and vertical levels that of Gake et al., both in our own code, with the film's dielectric constants from perturbation theory in r²SCAN, at Γ in one to three of its cells.", "known_error": "In our tests, mostly on vacancies, H and main-group guests in oxides and nitrides, a site's thermodynamic level in HSE06 moved by 0.05 eV in VASP at the same structures (root mean square), by 0.2 in a cell four times as large, and by 0.2 with 60% more starts, which moved a mean of six sites by 0.1. Most hardly moved, and a few by 1 eV or more. Those starts moved HSE06's vertical levels by 0.4 eV, and formation energies in both HSE06 and r²SCAN by 0.2, apart from two sites in Si₃N₄. Where we compared them, HSE06's gaps of such cells lay from about 1.5 eV under measured ones (SiO₂ and AlN) to about 1 over (Nb₂O₅), so whether a level near an edge is in a real film's gap isn't settled.", "check_against_measurements": "We found no measured level of an identified defect in an amorphous nitride. In HSE06, eleven vertical levels in amorphous oxides were 0.9 eV from measured absorption, photoemission and detrapping energies (root mean square), which misses our bar of 0.6, though an absorption also has the attraction that these leave out. The error in a change was 1.2 eV, against 2.1 for predicting none. HSE06's thermodynamic levels in two silicate glasses failed against redox potentials in melts: under 80% of pairs were in order, and changes were worse than predicting none. A melt compensates each charge and these cells don't, and the errors follow the defect's charge, by about 1 eV for each unit.", "definitions": "A level is the Fermi level at which two relaxed charges are equal in energy, whatever barrier lies between them. A vertical level keeps the atoms of its first charge, and has no attraction between electron and hole. Each method's edges are its own highest filled and lowest empty levels of the same cell with nothing added. They can be tail states, and they and the film's own traps can lie on the miscoordinated atoms that a fast quench leaves. U is the level at which a charge gains an electron less that at which it loses one. It is given only at sites where every carrier is on or beside the defect, and the spin on the Sn changes in both steps with no bond between anions made or broken, so its mean needn't be the difference of the mean levels. A carrier counts as spread if under about half of it lies in a sphere of 15 atoms' volume. So small a cell can't hold a shallow, hydrogen-like state. A state with no unpaired electron is spin-restricted. Each method has its own state of each charge, which is the lowest that it found, except that one with a spread carrier has to be 0.7 eV lower to count, and one with a carrier trapped elsewhere 0.5 eV. Charges that weren't tried can be lower, as the film itself can trap further carriers. A bond is any contact within 0.45 Å of the covalent radii's sum that no third atom bridges at over 80°. Formation energies have the Fermi level at the method's own valence edge, and exchange atoms with grey Sn and Si. They leave out what the glass itself gained, where undoing the defect shows a gain. If the Sn held all the change, its formal valence would be the charge plus 4. An atom's spin or share is that in its Voronoi cell.", "charges_tried": ["+1", "0", "−1", "−2"], "site": "2 of 6", "place_angstrom": [10.15, 2.64, 4.91], "bonds_of_the_Si_that_was_there_in_r2scan": "N at 1.67, N at 1.70, N at 1.71, N at 1.75 Å", "the_host_cells_atoms_by_number_of_bonds_in_r2scan": {"N": {"3": 44}, "O": {"2": 21, "3": 1}, "Si": {"4": 43, "5": 1}}, "structure_before_relaxing_made_from_the_r2scan_host": {"lattice_angstrom": [[11.263, -0.016, 0.034], [-0.017, 10.903, 0.056], [0.034, 0.056, 10.665]], "positions_angstrom": {"N1": [6.02, 0.72, 3.54], "N2": [8.65, 7.94, 7.77], "N3": [4.71, 7.51, 4.01], "N4": [7.74, 3.04, 8.18], "N5": [6.32, 3.41, 5.76], "N6": [2.37, 7.29, 5.45], "N7": [6.5, 10.7, 0.97], "N8": [9.62, 5.68, 1.91], "N9": [10.69, 3.6, 8.2], "N10": [6.73, 6.62, 5.93], "N11": [1.25, 10.53, 1.09], "N12": [2.36, 8.03, 0.31], "N13": [1.79, 3.39, 8.07], "N14": [4.74, 6.95, 9.86], "N15": [2.64, 7.97, 8.29], "N16": [6.69, 5.69, 8.48], "N17": [4.61, 8.49, 6.54], "N18": [7.08, 6.24, 0.83], "N19": [3.99, 10.61, 2.2], "N20": [11.16, 1.14, 9.6], "N21": [6.16, 3.87, 10.51], "N22": [10.05, 3.63, 3.53], "N23": [0.13, 8.1, 6.72], "N24": [7.45, 0.67, 6.04], "N25": [9.88, 1.01, 4.5], "N26": [3.45, 3.3, 0.99], "N27": [0.91, 2.76, 0.24], "N28": [10.05, 10.53, 7.37], "N29": [9.3, 9.41, 5.38], "N30": [0.41, 9.38, 9.29], "N31": [7.08, 8.58, 10.02], "N32": [9.05, 10.04, 9.87], "N33": [0.37, 3.45, 5.36], "N34": [3.88, 5.75, 7.33], "N35": [4.93, 4.99, 4.56], "N36": [2.87, 6.47, 2.73], "N37": [0.07, 6.18, 4.13], "N38": [4.34, 9.75, 10.13], "N39": [4.14, 2.52, 3.79], "N40": [4.3, 4.11, 8.98], "N41": [4.5, 10.82, 5.25], "N42": [9.05, 2.83, 6.14], "N43": [6.81, 9.15, 4.66], "N44": [0.33, 7.7, 1.61], "O45": [0.87, 5.58, 6.73], "O46": [2.13, 9.99, 6.81], "O47": [8.67, 4.71, 10.08], "O48": [5.34, 8.25, 1.4], "O49": [2.15, 9.01, 3.32], "O50": [10.62, 1.09, 1.84], "O51": [9.45, 7.24, 10.31], "O52": [1.65, 5.37, 0.57], "O53": [4.24, 11.06, 7.78], "O54": [6.55, 0.19, 8.98], "O55": [9.15, 7.69, 3.39], "O56": [7.66, 3.94, 2.01], "O57": [3.64, 3.22, 6.32], "O58": [5.13, 4.85, 2.14], "O59": [8.9, 5.35, 7.1], "O60": [8.79, 10.11, 2.89], "O61": [8.21, 1.54, 2.19], "O62": [2.38, 0.68, 3.57], "O63": [4.5, 1.57, 9.88], "O64": [5.68, 2.27, 1.63], "O65": [7.86, 5.13, 4.17], "O66": [1.39, 3.97, 2.74], "Si67": [9.17, 3.78, 7.54], "Si68": [4.98, 9.83, 1.1], "Si69": [5.76, 7.96, 5.31], "Si70": [3.78, 10.08, 6.59], "Si71": [7.27, 4.25, 9.29], "Si72": [7.35, 10.28, 10.2], "Si73": [10.47, 6.95, 2.75], "Si74": [2.31, 10.43, 2.49], "Si75": [4.16, 0.69, 3.67], "Si76": [7.44, 2.35, 6.53], "Si77": [3.55, 8.22, 9.74], "Si78": [7.74, 6.49, 7.34], "Si79": [1.84, 6.79, 1.35], "Si80": [8.65, 8.37, 9.45], "Si81": [8.77, 5.95, 0.44], "Si82": [2.97, 7.76, 3.92], "Si83": [6.52, 4.7, 1.21], "Si84": [4.6, 3.12, 10.29], "Si85": [6.26, 10.78, 5.0], "Si86": [4.7, 3.4, 5.12], "Si87": [1.82, 3.86, 1.15], "Si88": [3.39, 7.29, 6.86], "Si89": [8.44, 8.99, 4.02], "Si90": [8.8, 4.58, 2.96], "Si91": [10.44, 10.63, 9.03], "Si92": [3.3, 4.08, 7.65], "Si93": [0.54, 2.77, 9.19], "Si94": [6.69, 1.04, 2.08], "Si95": [9.17, 0.13, 5.87], "Si96": [4.92, 0.19, 9.16], "Si97": [4.42, 5.98, 3.3], "Si98": [4.96, 5.7, 8.7], "Si99": [6.57, 5.06, 5.15], "Si100": [0.39, 1.11, 0.57], "Si101": [9.43, 0.71, 2.86], "Si102": [6.05, 7.44, 0.16], "Si103": [0.29, 4.42, 3.88], "Si104": [0.62, 4.0, 6.96], "Si105": [0.92, 8.96, 0.34], "Si106": [0.73, 6.83, 5.68], "Si107": [1.29, 8.92, 7.8], "Si108": [9.85, 8.82, 6.84], "Si109": [4.48, 3.11, 2.29], "Sn110": [10.15, 2.64, 4.91]}}, "gap_in_hse06_ev": 4.63, "gap_in_r2scan_ev": 3.67, "levels": [{"charges": "+1/0", "above_valence_edge_in_hse06_ev": 0.24, "below_conduction_edge_in_hse06_ev": 4.39, "above_valence_edge_in_r2scan_ev": -0.19, "notes_on_hse06": ["Here a carrier lies mainly on the film's atoms beyond the defect's first neighbours at charge +1, in a trap that the film has anyway or that the defect made."]}, {"charges": "0/−1", "above_valence_edge_in_hse06_ev": 3.39, "below_conduction_edge_in_hse06_ev": 1.24, "above_valence_edge_in_r2scan_ev": 2.53}, {"charges": "−1/−2", "above_valence_edge_in_hse06_ev": 2.78, "below_conduction_edge_in_hse06_ev": 1.85, "above_valence_edge_in_r2scan_ev": 2.04}, {"charges": "0/−2", "above_valence_edge_in_hse06_ev": 3.08, "below_conduction_edge_in_hse06_ev": 1.54, "above_valence_edge_in_r2scan_ev": 2.28}], "vertical_levels": [{"from_charge": "0", "to_charge": "−1", "above_valence_edge_in_hse06_ev": 4.98, "below_conduction_edge_in_hse06_ev": -0.35, "notes_on_hse06": ["Here it lies within the conduction band."]}, {"from_charge": "−1", "to_charge": "0", "above_valence_edge_in_hse06_ev": 1.84, "below_conduction_edge_in_hse06_ev": 2.79}, {"from_charge": "−1", "to_charge": "−2", "above_valence_edge_in_hse06_ev": 4.89, "below_conduction_edge_in_hse06_ev": -0.26, "notes_on_hse06": ["Here it lies within the conduction band."]}, {"from_charge": "−2", "to_charge": "−1", "above_valence_edge_in_hse06_ev": 1.6, "below_conduction_edge_in_hse06_ev": 3.02}], "u_by_charge_in_hse06_ev": {"−1": -0.61}, "states_in_hse06": [{"charge": "+1", "unpaired_electrons": 1, "carriers": "some trapped elsewhere in the film", "lowest_of_the_charges_tried_at_fermi_levels": "below 0.24 eV", "formation_energy_in_r2scan_ev": 5.39, "correction_included_in_hse06_ev": 0.44, "bonds_of_the_added_Sn": "N at 1.94, N at 1.96, N at 1.99, N at 2.00 Å", "atoms_with_most_spin": [{"atom": "N1", "spin": 0.71, "from_the_added_atom_angstrom": 5.1, "bonds": "Si at 1.70, Si at 1.71, Si at 1.94 Å"}], "unpaired_electrons_tried_in_either_method": [1], "starts": {"HSE06": 3, "r²SCAN": 14}, "largest_force_ev_per_angstrom": 0.024, "relaxed_positions_of_atoms_that_moved_over_0.15_angstrom": {"N22": [10.21, 3.76, 3.45], "N25": [9.88, 0.66, 4.44], "N29": [9.11, 9.31, 5.45], "N33": [0.71, 3.71, 5.39], "N42": [9.08, 2.63, 6.28], "O45": [0.77, 5.77, 6.85], "O60": [8.67, 10.0, 2.81], "Si101": [9.4, 0.55, 2.81], "Si103": [0.41, 4.57, 3.87], "Si104": [0.66, 4.18, 7.04], "Sn110": [10.48, 2.44, 4.92]}}, {"charge": "0", "unpaired_electrons": 0, "lowest_of_the_charges_tried_at_fermi_levels": "above 0.24 eV and below 3.08 eV", "formation_energy_in_r2scan_ev": 5.2, "bonds_of_the_added_Sn": "N at 1.94, N at 1.96, N at 1.99, N at 2.00 Å", "unpaired_electrons_tried_in_either_method": [0], "starts": {"HSE06": 1, "r²SCAN": 18}, "largest_force_ev_per_angstrom": 0.014, "relaxed_positions_of_atoms_that_moved_over_0.15_angstrom": {"N22": [10.21, 3.76, 3.45], "N25": [9.85, 0.66, 4.43], "N29": [9.15, 9.29, 5.43], "N33": [0.7, 3.69, 5.38], "N42": [9.07, 2.66, 6.25], "O45": [0.78, 5.76, 6.84], "O60": [8.67, 9.98, 2.81], "Si95": [9.05, 0.03, 5.88], "Si101": [9.37, 0.55, 2.79], "Si103": [0.41, 4.57, 3.87], "Si104": [0.66, 4.17, 7.03], "Sn110": [10.48, 2.43, 4.91]}}, {"charge": "−1", "unpaired_electrons": 1, "carriers": "on or beside the defect", "formation_energy_in_r2scan_ev": 7.73, "correction_included_in_hse06_ev": 0.11, "bonds_of_the_added_Sn": "N at 2.02, N at 2.08, N at 2.13, N at 2.16 Å", "atoms_with_most_spin": [{"atom": "Sn110", "spin": 0.48}, {"atom": "N33", "spin": 0.21, "from_the_added_atom_angstrom": 2.2, "bonds": "Si at 1.69, Si at 1.71, Sn at 2.16 Å"}, {"atom": "N25", "spin": 0.15, "from_the_added_atom_angstrom": 2.0, "bonds": "Si at 1.66, Si at 1.73, Sn at 2.02 Å"}], "other_minima": [{"uncorrected_energy_over_this_in_hse06_ev": 0.37, "unpaired_electrons": 1}], "unpaired_electrons_tried_in_either_method": [1], "starts": {"HSE06": 2, "r²SCAN": 12}, "largest_force_ev_per_angstrom": 0.011, "relaxed_positions_of_atoms_that_moved_over_0.15_angstrom": {"N13": [1.82, 3.54, 8.14], "N22": [10.23, 3.69, 3.61], "N23": [0.14, 8.29, 6.65], "N25": [9.6, 0.76, 4.37], "N29": [9.13, 9.33, 5.41], "N33": [0.85, 3.92, 5.43], "N37": [0.1, 6.34, 4.13], "N42": [9.15, 2.62, 6.23], "O45": [0.7, 5.9, 6.98], "O60": [8.63, 9.99, 2.74], "O61": [8.15, 1.48, 2.02], "Si90": [8.92, 4.53, 3.04], "Si95": [9.0, 0.08, 5.84], "Si101": [9.3, 0.59, 2.75], "Si103": [0.39, 4.58, 3.92], "Si104": [0.69, 4.29, 7.07], "Sn110": [10.82, 2.22, 5.05]}}, {"charge": "−2", "unpaired_electrons": 0, "carriers": "on or beside the defect", "lowest_of_the_charges_tried_at_fermi_levels": "above 3.08 eV", "formation_energy_in_r2scan_ev": 9.77, "correction_included_in_hse06_ev": 0.63, "bonds_of_the_added_Sn": "N at 2.14, N at 2.21, O at 2.44 Å", "unpaired_electrons_tried_in_either_method": [0, 2], "starts": {"HSE06": 1, "r²SCAN": 31}, "largest_force_ev_per_angstrom": 0.012, "relaxed_positions_of_atoms_that_moved_over_0.15_angstrom": {"N25": [10.18, 0.87, 4.46], "N29": [9.19, 9.58, 5.44], "N33": [0.76, 3.62, 5.37], "N42": [9.09, 2.29, 6.35], "O45": [0.68, 5.74, 6.86], "O55": [9.23, 7.83, 3.43], "O59": [8.82, 5.12, 6.97], "O60": [8.7, 10.24, 2.91], "Si67": [9.17, 3.53, 7.47], "Si95": [9.21, 0.47, 5.89], "Si101": [9.5, 0.82, 2.94], "Sn110": [12.06, 1.39, 5.34]}}]}